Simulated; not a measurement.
{"formula": "CsY(BH4)4", "space_group": "I4_1/a", "property": "relaxed structure and formation energy", "method": {"name": "r²SCAN", "program": "dft", "known_error": "On compounds other than oxides and halides in our tests, it missed measured formation enthalpies by 0.06 eV per atom and volumes by 1.6% on average. Its competing phases and elements may have used any of our builds. Put on one zero, their energies agreed within 0.13 meV per atom in nine of ten, but about one magnetic run in fifty ended in another state."}, "notes": ["A learned potential took the relaxation's first steps, and DFT finished it. No distortion of lower symmetry was looked for, except any that an order of spins or orbitals brings, so the crystal may be unstable against one.", "The hull is built from a list of measured and predicted phases of these elements, in the same method. Most of those were relaxed by a learned potential and then loosely by DFT, which in a few left the potential's cell as it was.", "In our tests the cohesive energies of 22 transition metals missed by 0.4 eV per atom on average, and a compound carries its elements' errors in proportion.", "The formation energy leaves out zero-point energy, which matters with so much hydrogen.", "A label such as H1 counts that element's sites, in the structure's order.", "A crystal with this formula and space group has been made, but this one began from another, predicted structure, and needn't have the same arrangement of atoms.", "The formation energy is relative to bcc Cs, hcp Y (ferromagnetic in r²SCAN, unlike the real metal; the moments lower that metal by about 40 meV per Y atom), α-rhombohedral B and H₂ molecules.", "Our list of phases has no other structure of this formula, so none was compared.", "The gap in r²SCAN is typically 20 to 30% too narrow, by our tests."], "structure": {"origin_choice": 2, "cell": {"a": 7.576, "c": 18.636}, "sites": [["Cs", "4a", 0, 0.25, 0.125], ["Y", "4b", 0, 0.25, 0.625], ["B", "16f", 0.1125, 0.0022, 0.3039], ["H", "16f", 0.0434, 0.0288, 0.7098], ["H", "16f", 0.115, 0.0539, 0.543], ["H", "16f", 0.1204, 0.0319, 0.369], ["H", "16f", 0.1272, 0.42, 0.9804]], "relaxed_in": "r²SCAN", "before_relaxation": {"source": "a calculated one from the Alexandria database", "space_group": "I4_1/a", "origin_choice": 2, "cell": {"a": 7.582, "c": 18.56}, "sites": [["Cs", "4a", 0, 0.25, 0.125], ["Y", "4b", 0, 0.25, 0.625], ["B", "16f", 0.1158, 0.0003, 0.3034], ["H", "16f", 0.0409, 0.0294, 0.711], ["H", "16f", 0.112, 0.0511, 0.5426], ["H", "16f", 0.1231, 0.0313, 0.3691], ["H", "16f", 0.1292, 0.4248, 0.9814]]}}, "values": {"formation_energy_eV_per_atom": -0.373, "energy_above_hull_meV_per_atom": 0, "cohesive_energy_eV_per_atom": 3.42, "band_gap_eV": 6.55, "gap_is_direct": false, "least_direct_gap_eV": 6.57, "density_g_per_cm3": 1.75, "volume_Å3_per_atom": 12.15, "magnetic_order": "none", "dimensions_of_bonding": 3, "is_polar": false, "nearest_neighbours_Å": {"B–H": 1.2, "Y–H": 2.3, "Cs–H": 3.14}, "neighbours": {"Cs": "12 H (4 at 3.14 and 8 at 3.32 Å)", "Y": "12 H (4 at 2.30, 4 at 2.32 and 4 at 2.33 Å) [distorted YH₁₂ cuboctahedron]", "B": "4 H (1 at 1.20, 2 at 1.23 and 1 at 1.24 Å)", "H1 and H2": "1 B at 1.23 Å and 1 Y at 2.30 to 2.33 Å", "H3": "1 B at 1.24 Å, 1 Y at 2.32 Å and 1 Cs at 3.32 Å", "H4": "1 B at 1.20 Å and 2 Cs at 3.14 and 3.32 Å"}, "shortest_distances_of_other_pairs_Å": {"Y–B": 2.48}, "lowest_mixture_of_other_formulas": [{"formula": "Y(BH4)3", "space_group": "Fm-3c", "share_of_atoms": 0.727, "formation_energy_eV_per_atom": -0.335, "structure_is_by_analogy": true}, {"formula": "CsBH4", "space_group": "F-43m", "share_of_atoms": 0.273, "formation_energy_eV_per_atom": -0.46, "structure_is_from": "the Materials Project"}], "energy_above_that_mixture_meV_per_atom": -3}, "notes_on_the_results": {"notes": ["Through its 12 H, Y shares faces with 4 B. Through its 4 H, B shares a face with 1 Y. That count leaves out Cs.", "The relaxed crystal is itself among the listed phases, one from the Materials Project, and the Materials Project or the COD lists a sample in its space group.", "No moments survive from a start with parallel spins.", "The band gap is indirect, from a point near k = (0.08, 0.22, 0) to the zone-boundary point k = (0, 0, 1). The least direct gap lies at the zone-boundary point k = (0, 0, 1). Here k is in the reciprocal axes of the conventional cell."]}, "run_times": {"relaxation_and_ground_state": ["The learned potential PET-MAD, first guess at the structure, which DFT may not use (44 atoms): 16 s on 4 vCPUs (AMD EPYC).", "r²SCAN single point, 2 runs (44 atoms): 4 s (3×3×3 k-mesh, spin-polarised) and 10 s (75 k-points) on 16 vCPUs.", "r²SCAN relaxation (44 atoms, 3×3×3 k-mesh, 8 steps): 13 s on 16 vCPUs (Intel Xeon).", "r²SCAN single point with band energies, 3 runs (44 atoms, 3×3×3 k-mesh): from 8 s (bands at 15 k-points) to 11 s (bands at 26 k-points) on 16 vCPUs (Intel Xeon), summing to 29 s.", "Together these used 16 vCPU-minutes."]}}